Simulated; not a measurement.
{"formula": "NiPd6Zn2", "space_group": "P4_2/mnm", "property": "Bader charges", "method": {"name": "r²SCAN, with Bader's analysis of the density", "program": "our DFT code", "known_error": "In our tests on over 100 crystals, our DFT code's and VASP's mean charges of an element differed by 0.01 e in the median, and by about 0.3 e at most, in perchlorates, where our DFT code's match a calculation with all the electrons."}, "notes": ["A Bader charge is not an oxidation state: in a salt it's usually smaller, and in an alloy it also counts how the atoms share the space.", "Our own script averages the atoms' charges, and gives any maximum of the density on a bond between two like atoms of a non-metal or metalloid to those atoms.", "Electrons between the atoms, as in an electride, count as an atom's unless the density has a maximum there.", "The remaining notes are on the crystal's structure and ground state.", "r²SCAN can give a metal moments that are too large, or that the real one lacks, and can choose the wrong order."], "structure": {"cell": {"a": 7.927, "c": 4.048}, "sites": [["Ni", "2a", 0, 0, 0], ["Pd", "4f", 0.3643, 0.3643, 0], ["Pd", "8i", 0.0204, 0.324, 0], ["Zn", "4g", 0.3091, 0.6909, 0]], "relaxed_in": "r²SCAN", "starting_structure": "a calculated one from the Alexandria database"}, "values": {"mean_charges_e": {"Ni": 0.35, "Pd": -0.24, "Zn": 0.54}, "mean_basin_volumes_Å3": {"Ni": 10.7, "Pd": 15.8, "Zn": 10.9}}, "ground_state": {"method": "r²SCAN", "program": "our DFT code", "energy_above_hull_meV_per_atom": 13, "magnetic_order": "ferromagnetic"}, "run_times": {"this_property": ["Our DFT code, r²SCAN single point with Bader charges (18 atoms, 350 k-points, spin-polarised): 13 min on 16 vCPUs (Intel Xeon)."]}}